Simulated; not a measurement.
{"formula": "Ti6CS2", "space_group": "C2/m", "property": "orbital make-up of the electronic states", "method": {"name": "r²SCAN, with Löwdin's projections of the states", "program": "our DFT code", "known_error": "In our tests on 61 crystals, our DFT code and VASP agreed within 0.05 eV on a centre and 1 point on a share nine times in ten, but another choice of orbitals often changes a share by 10 to 60% of itself, and typically moves a centre by 0.1 eV, or by 0.3 for an early metal's d and 0.7 for a metal's p."}, "notes": ["Our DFT code projects the states on free atoms' orbitals, made orthogonal by Löwdin's method, and our own script averages over energy, so counts and shares are approximate.", "A shell's centre is the mean energy of the middle 80% of its filled states, over all its element's atoms, and its marks are the means around their 10% and 90% points. Its count includes its share of the bonds, so a formally empty shell has one too.", "Energies are from the Fermi level, and states are counted down to −17 eV. A shell may have gaps between its marks, so its centre is a mean and needn't be a level. Weight in a distant band can pull a mark far out, and the centre too.", "Densities of states are of both spins, and are converged to about 5%, except beside narrow peaks and in dips. Those at the Fermi level are averaged over about 0.1 eV, so beside a steep edge they take in its tail.", "The rest of the states lies in shells that aren't named, such as most elements' outer s, or in no orbital, as between the atoms. Most metals' empty p shells aren't projected on, so their neighbours' counts and shares take in part of that weight."], "structure": {"cell": {"a": 10.017, "b": 3.221, "c": 7.702, "beta": 90.9}, "sites": [["Ti", "4i", 0.0539, 0, 0.7377], ["Ti", "4i", 0.3554, 0, 0.5585], ["Ti", "4i", 0.365, 0, 0.9498], ["C", "2a", 0, 0, 0], ["S", "4i", 0.2545, 0, 0.2508]], "relaxed_in": "r²SCAN", "starting_structure": "a calculated one from the Alexandria database"}, "values": {"filled_shells": {"Ti 3d": {"electrons_per_atom": 3.0, "centre_eV": -1.87, "lower_mark_eV": -6.3, "upper_mark_eV": -0.3}, "C 2p": {"electrons_per_atom": 3.4, "centre_eV": -3.62, "lower_mark_eV": -5.0, "upper_mark_eV": -2.5}, "S 3p": {"electrons_per_atom": 4.5, "centre_eV": -6.19, "lower_mark_eV": -7.4, "upper_mark_eV": -4.1}}, "states_at_the_fermi_level_per_eV_per_atom": 0.62, "mean_states_per_eV_per_atom_in_ranges_from_the_fermi_level": {"−1.5 to 0 eV": 0.85, "−0.3 to 0 eV": 0.71, "0 to 0.3 eV": 0.58, "0 to 1.5 eV": 0.71}, "shares_at_the_fermi_level_percent": {"Ti 3d": 91, "S 3p": 1, "C 2p": 1, "the rest": 7}, "states_at_the_fermi_level_per_eV_per_atom_of_its_element": {"Ti 3d": 0.85, "C 2p": 0.048, "S 3p": 0.036}}, "ground_state": {"method": "r²SCAN", "program": "our DFT code", "energy_above_hull_meV_per_atom": 10, "magnetic_order": "none"}, "notes_on_the_results": {"notes": ["Within 1.5 eV of the Fermi level the density of states, per eV and atom and averaged over about 0.1 eV, is highest (1.21) at the upper end of that range. Within 1.5 eV of the Fermi level it is lowest (0.43) at +0.40 eV."]}, "run_times": {"this_property": ["Our DFT code, r²SCAN single point with density of states (9 atoms, 720 k-points, 3,969-point k-mesh for the density of states): 40 s on 16 vCPUs (AMD EPYC)."]}}